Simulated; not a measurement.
{"formula": "CaMn2O(PO4)2", "space_group": "Pnma", "property": "effective masses", "method": {"name": "r²SCAN+U without spin–orbit coupling or phonons, as the bare bands' conductivity masses, averaged over each edge's carriers at 300 K", "program": "The DFT code and BoltzTraP2 26.3.1", "known_error": "We have no test on magnets, whose masses depend strongly on the functional and the U."}, "notes": ["A carrier's mass is the harmonic mean over directions.", "The distance to the next band is the least at one k-point, among the states within 0.1 eV of the edge.", "A density-of-states mass is that of one band with both spins which would hold as many carriers.", "The moments are held in their order, which a real crystal may have lost at 300 K. Another order, even of nearly the same energy, can halve or double a heavy mass.", "Values are capped at 50 mₑ. A heavier mass is only rough, and the interpolation's noise can make it far too light.", "These masses can depend strongly on the U, and with the same U two codes differed by a quarter in one of our tests. Real carriers in such a crystal may hop as small polarons, which are left out.", "Coordinates of k are in the reciprocal axes of the conventional cell.", "The remaining notes are on the crystal's structure and ground state.", "In our tests on oxides, the gap in r²SCAN with a U missed measured ones by 0.5 eV on average, and was about as often too wide as too narrow.", "r²SCAN+U can choose the wrong magnetic order, or give one to a crystal that really has none."], "caution": "Some of these results are doubtful; see the notes after them.", "values": {"electron_mass_mₑ": 1.6, "electron_masses_by_direction_mₑ": {"along b": 0.7, "along c": 2.1, "along a": "over 50"}, "electron_density_of_states_mass_mₑ": 2.0, "effective_density_of_conduction_states_at_300_K_per_cm3": 7.3e+19, "conduction_bottom_at": "zone-boundary point k = (0, 0, 0.5)", "distance_to_the_next_conduction_band_of_its_spin_eV": 0.0, "distance_to_the_conduction_bottom_of_the_other_spin_eV": 2.54, "hole_mass_mₑ": 2.1, "hole_masses_by_direction_mₑ": {"along b": 0.72, "along c": "over 50", "along a": "over 50"}, "hole_density_of_states_mass_mₑ": 6.3, "effective_density_of_valence_states_at_300_K_per_cm3": 3.9e+20, "valence_top_at": "near k = (0.1, 0.44, 0.02)", "distance_to_the_next_valence_band_of_its_spin_eV": 0.0, "distance_to_the_valence_top_of_the_other_spin_eV": 1.29}, "structure": {"cell": {"a": 13.962, "b": 6.502, "c": 7.339}, "sites": [["Ca", "4c", 0.2151, 0.25, 0.1072], ["Mn", "4a", 0, 0, 0], ["Mn", "4c", 0.1157, 0.25, 0.6501], ["P", "4c", 0.3045, 0.25, 0.5865], ["P", "4c", 0.433, 0.25, 0.1201], ["O", "4c", -0.0061, 0.25, 0.5527], ["O", "4c", 0.054, 0.25, 0.8936], ["O", "4c", 0.2308, 0.25, 0.4325], ["O", "4c", 0.2412, 0.25, 0.7625], ["O", "4c", 0.4958, 0.25, 0.291], ["O", "8d", 0.1349, 0.5632, 0.62], ["O", "8d", 0.1324, 0.5574, 0.0861]], "relaxed_in": "r²SCAN+U (U = 1.7 eV on Mn)", "starting_structure": "a calculated one from the Materials Project"}, "ground_state": {"method": "r²SCAN+U", "program": "dft", "energy_above_hull_meV_per_atom": 4, "magnetic_order": "ferromagnetic", "kind_of_order_is_decided_in_this_method": false}, "notes_on_the_results": {"notes": ["Electrons, whose edge lies at the zone-boundary point k = (0, 0, 0.5): 0.70 mₑ along b, 2.13 along c and 53 along a, with a harmonic mean of 1.56. Their density-of-states mass, that of one band with both spins which would hold as many carriers as all their valleys do, is 2.04 mₑ. Two bands of one spin meet at the edge, to within 5 meV. The other spin's edge lies about 2.54 eV higher.", "Holes, whose edge lies at a point near k = (0.1, 0.44, 0.02): 0.72 mₑ along b, 60 along c and over 150 along a, with a harmonic mean of 2.13. Their density-of-states mass, that of one band with both spins which would hold as many carriers as all their valleys do, is 6.25 mₑ. At the edge's own wavevector, the next band of its spin lies 0.01 eV lower. Among the states within 0.1 eV of the edge, that vertical distance falls to zero. The other spin's edge lies about 1.29 eV lower.", "The gap of these bands, 0.50 eV, is well under HSE06's, 1.86, but HSE06 can overstate the gaps of such compounds, so either may be the nearer.", "The real crystal may be a metal, without these band edges.", "The remaining notes are on the crystal's structure and ground state.", "The magnetic order is undecided, since the lowest states are too close to rank with confidence.", "The gap depends on the order: in r²SCAN+U and on the same k-points, another state, with opposed spins and no net moment, has a gap that is 0.08 eV wider."]}, "run_times": {"this_property": ["r²SCAN+U single point with band energies, 11 runs (56 atoms, 64 k-points, spin-polarised): from 47 s (bands at 2 k-points) to 5.1 min (bands at 160 k-points) on 16 vCPUs (AMD EPYC), summing to 36 min.", "BoltzTraP2, band interpolation and Boltzmann transport (56 atoms, 6 bands, 621 irreducible k-points): 9 s on 4 vCPUs (AMD EPYC).", "Together these used 9.5 vCPU-hours."]}}